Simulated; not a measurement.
{"formula": "RbGdFeO3", "space_group": "P2_1/m", "property": "altermagnetism and spin splitting", "method": {"name": "r²SCAN+U (U = 2.5 eV on Fe)", "program": "dft", "known_error": "Its classing of a given order agreed with a second analysis for all 137 antiferromagnets in our tests, so it is as sure as the calculated order and structure."}, "notes": ["These values belong to the calculated collinear order, which may well not be the real one, and another order would have others.", "The remaining notes are on the crystal's structure and ground state.", "In our tests on oxides, the gap in r²SCAN with a U missed measured ones by 0.5 eV on average, and was about as often too wide as too narrow.", "r²SCAN+U can choose the wrong magnetic order, or give one to a crystal that really has none.", "With a U, an order of the d orbitals can distort a crystal far more than it really does."], "caution": "The crystal's structure or ground state is in some doubt; see the notes after the results.", "values": {"is_altermagnet": false, "largest_spin_moment_within_a_sphere_μB": 6.84, "best_other_order_less_best_altermagnet_meV_per_magnetic_atom": -13}, "structure": {"cell": {"a": 3.578, "b": 9.343, "c": 6.636, "beta": 105.52}, "sites": [["Rb", "2e", 0.2565, 0.25, 0.5174], ["Gd", "2a", 0, 0, 0], ["Fe", "2e", 0.5301, 0.25, 0.0536], ["O", "2e", 0.9434, 0.25, 0.8978], ["O", "4f", 0.3981, 0.569, 0.7919]], "relaxed_in": "r²SCAN+U (U = 2.5 eV on Fe)", "starting_structure": "a calculated one from the Open Quantum Materials Database"}, "ground_state": {"method": "r²SCAN+U", "program": "dft", "energy_above_hull_meV_per_atom": 186, "magnetic_order": "antiferromagnetic", "kind_of_order_is_decided_in_this_method": false}, "notes_on_the_results": {"notes": ["In the calculated order, Fe spins are opposed in all of the Fe–Fe pairs at 3.58 Å and in all at 4.72 Å. In the calculated order, Gd spins are opposed in all of the Gd–Gd pairs at 3.58 Å and in none at 4.67 Å. The real crystal's pattern can be another.", "It isn't an altermagnet, since a translation takes one spin's atoms to the other's, which makes the two spins' bands the same at every k-point. Of the orders that were searched, the best altermagnet lies 13 meV per Gd or Fe atom higher. That compares the best order of each sort on the structure and k-points of the search's rougher runs, and so leaves out what each gains by relaxing.", "The remaining notes are on the crystal's structure and ground state.", "The crystal's structure is within 0.1 Å of space group Cmcm.", "The crystal's relaxation began in space group Cmcm with 12 atoms in the primitive cell, and didn't keep that symmetry.", "Started from a learned potential's guess instead, DFT relaxes the crystal into another form, with space group Cmcm and 18.02 Å³ per atom, which is 50 meV per atom lower, and which the energy above the hull doesn't count.", "The lowest calculated mixture of competing phases rests on the fitted energy of Fe, with which that metal's compounds are usually off by 0.1 eV for each of its atoms, and seldom by over 0.3. Alloys and other metal-rich compounds of Fe are left out in r²SCAN+U, and one of them might lower the mixture."]}}